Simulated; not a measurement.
{"formula": "ZnVTeO6", "space_group": "C2/c", "property": "refractive index and optical absorption", "method": {"name": "r²SCAN by independent particles, moved to HSE06's gap, without excitons, local fields, phonons or spin–orbit coupling", "program": "dft", "known_error": "We have no test on magnets, and in our tests on 54 other crystals with direct gaps over 1.2 eV, it missed the refractive index measured below the gap by 3% on average."}, "notes": ["The onsets share the error of HSE06's gap. In our tests on seven magnetic oxides of Ti or V, HSE06's gap was 0.9 to 2.2 eV wider than the measured one.", "Coordinates of k are in the reciprocal axes of the conventional cell.", "The remaining notes are on the crystal's structure and ground state.", "r²SCAN can choose the wrong magnetic order, or give one to a crystal that really has none."], "caution": "Some of these results are doubtful; see the notes after them.", "structure": {"cell": {"a": 4.942, "b": 8.933, "c": 8.965, "beta": 90.82}, "sites": [["Zn", "4a", 0, 0, 0], ["V", "4e", 0, 0.3339, 0.25], ["Te", "4e", 0, 0.6566, 0.25], ["O", "8f", 0.145, 0.492, 0.1342], ["O", "8f", 0.1772, 0.1669, 0.1314], ["O", "8f", 0.1828, 0.1892, 0.6363]], "relaxed_in": "r²SCAN", "starting_structure": "a calculated one from the Alexandria database"}, "values": {"refractive_index_at_long_wavelengths": 2.15, "electronic_permittivity": 4.63, "refractive_index_at_589_nm": 2.27, "refractive_index_at_589_nm_by_polarisation": {"at 13° from c": 2.02, "at 14° from a": 2.29, "along b": 2.48}, "birefringence_at_long_wavelengths": 0.314, "birefringence_at_589_nm": 0.464, "abbe_number": 8.4, "onset_of_direct_absorption_at_1_per_μm_eV": 2.9, "onset_above_band_gap_eV": 0.15, "onset_of_direct_absorption_at_10_per_μm_eV": 2.95, "direct_absorption_at_589_nm_per_μm": 0, "efficiency_of_an_ideal_solar_cell_0.5_μm_thick_by_direct_absorption_percent": 4.9}, "ground_state": {"method": "r²SCAN", "program": "dft", "energy_above_hull_meV_per_atom": 87, "magnetic_order": "ferromagnetic", "kind_of_order_is_decided_in_this_method": false}, "notes_on_the_results": {"notes": ["Every transition is moved up by 2.11 eV, which makes the least direct gap 2.90 eV, as in HSE06. The band gap in HSE06 is 2.75 eV, and without phonons nothing is absorbed between the two.", "The transition across r²SCAN's least direct gap, at a point near k = (0, 0.5, 0), is weak: its Kane energy 2|p|²/m is 0.14 eV, as a mean over polarisations. The first transition at that point whose mean Kane energy is 1 eV or more lies 2.80 eV higher. But absorption is strong just above that gap, so the transition across the least direct gap doesn't describe the edge.", "Some polarisation reaches 1 per μm at 2.90 eV, and at 3.03 eV all of them do, a spread of 0.13 eV. The first polarisation lies along b and the last at 10° from c, 90° apart.", "Up to 10 eV, the mean ε₂, smoothed by 0.1 eV, has peaks of 4.4 at 3.1 eV, 3.7 at 6.2 eV and 4.4 at 8.4 eV.", "Sunlight (AM1.5G) offers 3.5 mA/cm² above the band gap of 2.75 eV, of which a film 500 nm thick on a mirror, with no reflection at its front, absorbs 2.2 by direct transitions. With only the radiative loss of a perfect absorber with that gap, a film's efficiency would be 4.9%. That is as uncertain as the absorption near the edge.", "The shift exceeds the gap that it corrects, so the strength of the absorption near the edge is uncertain. Where that absorption is strong, the index is uncertain too, even at long wavelengths. In a magnet one shift for all transitions is crude, and those within an ion's own shell, which colour many such crystals, are missing. If p, d or f levels of Te form a band edge, spin–orbit coupling mixes them, which can brighten a weak or forbidden transition, though not one that parity forbids, and can shrink the spread between polarisations.", "The remaining notes are on the crystal's structure and ground state.", "The crystal's relaxation began in space group P-31c with 18 atoms in the primitive cell, and didn't keep that symmetry.", "The magnetic order is undecided, since the lowest states are too close to rank with confidence.", "The gap depends on the order: in r²SCAN and on the same k-points, another state, with opposed spins and no net moment, has a gap that is 0.06 eV wider.", "Without a U, the gap in r²SCAN of a compound with moments on an open d shell can be several times too narrow."]}, "run_times": {"this_property": ["HSE06 single point with band energies (18 atoms, 45 k-points, bands at 12 k-points, spin-polarised): 56 s on 16 vCPUs (AMD EPYC).", "r²SCAN single point with independent-particle optics (18 atoms, 180 k-points, 90-point k-mesh for the optics, 135 bands, k·p interpolation between the k-points, spin-polarised): 39 s on 16 vCPUs (AMD EPYC).", "r²SCAN single point with independent-particle optics (18 atoms, 180 k-points, 1 k-point for the optics, 33 empty bands, spin-polarised): 34 s on 16 vCPUs (AMD EPYC).", "Together these used 34 vCPU-minutes."]}}